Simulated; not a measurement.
{"material": "amorphous Si₆₁B₃₀Zr₉ oxide", "nominal_atomic_percent": {"B": 10.53, "O": 64.91, "Si": 21.4, "Zr": 3.16}, "how_its_cells_were_made": "The learned potential PET-MAD-S 1.6 cooled 6 melts of about 99 atoms (starting temperature 3900 to 4500 K) at 110 to 120 K/ps, with its pressure corrected to DFT's, to 45% of their starting temperature, and then to 300 K in a few ps. VASP, in r²SCAN+rVV10 without spin, then relaxed each glass's atoms and volume at 0 K. Springs kept the hot anions from pairing. So fast a quench leaves more disorder than a real glass has, and the composition may really crystallise or unmix.", "cell": "Number 4 of 6. One cell's values scatter about the glass's.", "atoms_in_the_cell": {"B": 12, "O": 66, "Si": 21, "Zr": 3}, "structure": {"method": "A learned potential's quench, last relaxed in r²SCAN+rVV10 by our DFT code.", "cubic_cell_side_angstrom": 11.252, "positions_angstrom": {"B": [[10.11, 4.64, 4.65], [6.02, 3.01, 1.6], [2.52, 0.9, 4.54], [8.26, 2.02, 1.61], [3.04, 7.69, 9.03], [6.24, 7.04, 6.01], [9.76, 3.72, 2.47], [10.23, 8.71, 0.71], [4.58, 3.91, 5.55], [7.13, 5.33, 9.6], [6.56, 2.48, 5.46], [6.75, 1.05, 3.37]], "O": [[0.32, 1.25, 8.51], [5.04, 6.82, 5.42], [1.2, 9.62, 3.55], [3.6, 4.32, 4.75], [6.71, 4.16, 1.53], [5.71, 3.39, 4.92], [0.94, 9.28, 6.14], [0.08, 9.27, 8.57], [4.86, 2.67, 1.15], [3.33, 5.33, 0.84], [9.31, 4.69, 1.63], [9.7, 5.93, 4.52], [7.94, 4.83, 10.6], [6.59, 11.22, 10.88], [4.03, 3.87, 9.61], [8.39, 1.72, 0.33], [4.57, 3.89, 6.92], [6.74, 4.54, 8.56], [10.58, 9.65, 1.62], [6.93, 1.96, 2.23], [2.72, 0.78, 0.72], [11.23, 4.53, 7.91], [7.65, 9.89, 5.05], [6.56, 11.05, 2.96], [2.13, 7.38, 10.01], [7.77, 8.74, 2.74], [2.53, 5.24, 7.83], [6.96, 1.46, 4.62], [9.12, 5.92, 7.07], [2.63, 8.49, 7.99], [2.24, 7.72, 1.33], [4.23, 10.12, 10.85], [5.41, 8.94, 3.94], [1.79, 5.61, 2.9], [11.15, 7.93, 0.08], [6.97, 2.47, 6.75], [6.26, 8.8, 0.61], [0.62, 6.96, 7.31], [4.32, 7.25, 9.11], [6.12, 9.15, 9.28], [4.11, 6.88, 2.91], [10.66, 3.99, 3.5], [0.54, 0.59, 2.37], [1.68, 9.8, 11.05], [2.52, 2.59, 7.87], [1.65, 2.75, 10.36], [1.9, 2.06, 4.81], [9.56, 10.8, 6.58], [9.25, 2.45, 2.42], [9.8, 3.83, 5.7], [0.98, 4.99, 5.58], [6.34, 7.52, 7.28], [3.05, 8.39, 4.86], [7.07, 1.99, 9.32], [6.76, 6.63, 9.69], [7.49, 6.58, 1.36], [8.97, 3.36, 8.13], [9.56, 8.28, 5.69], [2.02, 2.87, 2.05], [10.03, 10.46, 4.03], [8.91, 8.55, 0.37], [3.04, 0.69, 3.26], [2.59, 11.05, 5.37], [8.93, 0.06, 9.63], [2.63, 0.46, 9.43], [7.38, 6.81, 5.29]], "Si": [[1.74, 1.8, 9.06], [2.86, 6.37, 1.99], [6.83, 9.61, 3.71], [4.38, 7.72, 4.24], [7.38, 3.09, 8.18], [7.61, 8.17, 1.24], [2.83, 10.91, 10.81], [7.75, 0.9, 10.3], [2.0, 9.6, 4.96], [7.89, 5.1, 0.94], [9.25, 9.85, 5.33], [1.09, 5.43, 7.13], [5.8, 9.83, 10.71], [2.03, 1.24, 2.12], [1.05, 8.49, 7.54], [9.78, 4.42, 7.24], [3.44, 3.91, 8.1], [8.95, 6.79, 5.69], [1.5, 8.2, 11.25], [5.84, 7.63, 8.79], [11.2, 10.41, 2.9]], "Zr": [[10.38, 10.98, 8.34], [1.8, 3.98, 4.05], [3.2, 3.5, 0.17]]}}, "density": {"method": "The volume that VASP's r²SCAN+rVV10 gave after the learned potential's quench.", "known_error": "It was 4% from the measured density (root mean square) in 45 oxide glasses and dense films.", "g_per_cm3": 2.39}, "thermal_conductivity": {"method": "Calculated by the harmonic theory of Allen and Feldman, in r²SCAN+rVV10 without spin, by our plane-wave PAW DFT code. That relaxed the cell's atoms again at its volume, to 0.003 eV/Å, and found its force constants by perturbation theory, at 500 eV and Γ. They were interpolated to 4×4×4 wavevectors, with the long-ranged forces of the Born charges. A mode's diffusivity sums its couplings to the others by the heat flux, and we gave that sum's delta function a Gaussian's standard deviation of 1.6 meV, which is four spacings of the lower half of the modes. The modes have Bose–Einstein statistics, and the structure is frozen at every temperature. Anharmonicity, the long free paths of sound waves, any electrons' heat and a film's interfaces are left out.", "known_error": "It usually reads low, and it failed its check on films. For about 55 bulk oxide glasses at room temperature, it gave a median 0.8 of the measured value, and 0.65 to 1.1 for eight in ten. About a quarter of those were measured as diffusivities, which we multiplied by our own heat capacities. For 19 oxide and nitride films the median was 0.8 too, but that range was 0.5 to 1.6, and it predicted the changes between one laboratory's films no better than assuming none. In–Zn and In–Ga–Zn oxides read 0.45 to 0.75, and no oxide of Hf or Zr could be checked. Other temperatures are nearly unchecked, and the cold values can be much lower still, as Si₃N₄'s was at 100 K.", "at_300_k_w_per_m_k": 0.775, "along_x_y_and_z_at_300_k_w_per_m_k": [0.74, 0.767, 0.817], "by_temperature_w_per_m_k": {"100 K": 0.41, "150 K": 0.552, "200 K": 0.65, "250 K": 0.721, "300 K": 0.775, "400 K": 0.85, "500 K": 0.9, "600 K": 0.933}}, "dielectric_response": {"method": "Perturbation theory in r²SCAN+rVV10 by our DFT code, on a shifted 2×2×2 mesh, with the ions' part from the harmonic modes at Γ. One soft mode can dominate that part in a cell.", "known_error": "These weren't themselves checked against measurements. In 356 oxide cells both constants were a median 2% above those of a method in VASP, whose static constant erred by about 25% against measured oxides. That one was 1.6 to 1.8 times too high for five of nine films with much La or Zr, and only 0.4 to 0.6 of the four highest measured constants, those of Nb₂O₅, SrTa₂O₆, LaLuO₃ and a bismuth borate.", "electronic_dielectric_constant": 2.33, "static_dielectric_constant": 4.49, "mean_born_charges_e": {"B": 2.29, "O": -1.68, "Si": 3.35, "Zr": 4.33}}, "run_times": ["r²SCAN+rVV10 relaxation, perturbation theory with a field and Allen–Feldman sums in our DFT code (102 atoms): 444 s on 16 vCPUs (AMD EPYC)."]}